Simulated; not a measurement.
{"formula": "NdCuW2O8", "space_group": "P-1", "property": "effective masses", "method": {"name": "r²SCAN without spin–orbit coupling or phonons, as the bare bands' conductivity masses, averaged over each edge's carriers at 300 K", "program": "Our DFT code and BoltzTraP2 26.3.1"}, "notes": ["A carrier's mass is the harmonic mean over directions.", "The distance to the next band is the least at one k-point, among the states within 0.1 eV of the edge.", "Spin–orbit coupling on its heavy atoms can change the masses markedly.", "Real 4f levels, which are left out, can lie within the gap, and then take the place of a band edge.", "Coordinates of k are in the reciprocal axes of the conventional cell.", "The remaining notes are on the crystal's structure and ground state.", "Nd is calculated as trivalent, with its 4f electrons held in the core, so their moment and levels are left out. Its PAW file is pslibrary's, regenerated with an added f projector that was set by agreement with VASP.", "r²SCAN binds monovalent Cu in oxides too weakly against divalent Cu and the metal, by about 0.1 eV for each Cu atom in our test against measurement. So it makes Cu₂O unstable against CuO and Cu, though the real one is stable.", "r²SCAN puts Cu's and Ag's filled d levels too high, so such a compound's gap is typically 0.8 to 1.5 eV too narrow, and can close.", "The ground state's values with spin–orbit coupling are our DFT code's without it, plus the changes that VASP finds in r²SCAN, since our DFT code can't add it with our PAW files that hold 4f electrons in the core."], "caution": "Some of these results are doubtful; see the notes after them.", "values": {"electron_mass_mₑ": 1.6, "electron_masses_by_direction_mₑ": {"at 12° from [011]": 1.0, "at 8° from [01−1]": 1.4, "at 8° from the normal to the bc plane": 5.7}, "electron_density_of_states_mass_mₑ": 2.8, "effective_density_of_conduction_states_at_300_K_per_cm3": 1.2e+20, "conduction_bottom_at": "near k = (0.13, −0.51, 0.53)", "distance_to_the_next_conduction_band_eV": 0.53, "hole_mass_mₑ": 4.3, "hole_masses_by_direction_mₑ": {"at 9° from b": 2.7, "at 4° from the normal to the bc plane": 3.9, "at 11° from c": 13}, "hole_density_of_states_mass_mₑ": 4.1, "effective_density_of_valence_states_at_300_K_per_cm3": 2.1e+20, "valence_top_at": "zone-boundary point k = (0.5, −0.5, 0)", "distance_to_the_next_valence_band_eV": 0.5}, "structure": {"cell": {"a": 4.984, "b": 6.048, "c": 6.256, "alpha": 109.22, "beta": 92.51, "gamma": 111.18}, "sites": [["Nd", "1a", 0, 0, 0], ["Cu", "1f", 0.5, 0, 0.5], ["W", "2i", 0.2435, 0.4772, 0.6652], ["O", "2i", 0.0266, 0.6879, 0.66], ["O", "2i", 0.0126, 0.2579, 0.7756], ["O", "2i", 0.4641, 0.2976, 0.5224], ["O", "2i", 0.5068, 0.2759, 0.0836]], "relaxed_in": "r²SCAN", "starting_structure": "a calculated one from the Materials Project"}, "ground_state": {"method": "r²SCAN", "program": "our DFT code", "energy_above_hull_meV_per_atom": 35, "magnetic_order_without_4f_moments": "none"}, "notes_on_the_results": {"notes": ["The gap of these bands, 1.45 eV, is well under HSE06's with spin–orbit coupling, 2.48, so their edges may be other states than the real ones, or have other shapes."], "on_the_method": {"known_error": "We have no test on bands as narrow as its holes', whose masses depend strongly on the functional, and whose real carriers often hop as small polarons."}}, "run_times": {"this_property": ["Our DFT code, r²SCAN single point with band energies, 5 runs (12 atoms, 64 k-points): from 10 s (bands at 265 k-points) to 15 s (bands at 320 k-points) on 16 vCPUs (AMD EPYC), summing to 62 s.", "Our DFT code, r²SCAN single point with band energies (12 atoms, 64 k-points, bands at 1 k-point): 11 s on 4 vCPUs (AMD EPYC).", "BoltzTraP2, band interpolation and Boltzmann transport (12 atoms, 4 bands, 702 irreducible k-points): 12 s on 4 vCPUs (AMD EPYC).", "Together these used 18 vCPU-minutes."]}}